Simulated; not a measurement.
{"series": "Core levels after adsorption of the carboxylic acids, RCOOH, on Ru(0001), with a quarter layer of O in hcp hollows (2×2)", "what_changes": "the group R", "about": "These values are gathered from the members' own records, and the series may have further members that aren't given here. A pair of members is compared in the methods that have both. The methods disagree on it if two put it in opposite orders, each by more than any stated margin, and it's otherwise too close to tell if one is within that margin. Signs are counted likewise. A percentage is null where the mean size is within the margin. Agreement between methods doesn't show that they're right.", "quantities": [{"quantity": "O 1s binding energy from the Fermi level, in eV", "methods_and_checks": ["Plane-wave PAW DFT in VASP 6.6.1, as the difference of total energies with and without a core hole, corrected on a surface for the hole's periodic images. Each functional takes the same structure, which r²SCAN+rVV10 in our DFT code relaxed, mostly from a learned potential's proposal. Each element's binding energies are tied to one measured line, so the functionals' agreement on their size shows little, and it's their changes between members that test them. The runs have a frozen core, and on our test molecules r²SCAN's 2p shifts of Al, Si, P and S were on average 6 to 7% larger than all-electron PySCF's, by up to 0.6 eV, and some metals' were off by as large a share or more. A small shift whose initial- and final-state parts nearly cancel can be off by a larger one. A member with unlike atoms of an element gives the sort that its note names. Unless the quantity names an element, that atom can be of another element from one member to the next, as the one that binds comes first. Outside metals each face has its own zero, its vacuum level, so a change of binding energy between faces includes that of their potentials, and spectra wouldn't show it as it stands. Members can differ in their site and coverage, and their own records have the known errors."], "members": [{"member": "HCOOH", "note": "1s of O in HCOOH, bonded to C, and to Ru of the surface", "r²SCAN": 532.23, "RPBE": 532.12, "PBEsol": 532.23}, {"member": "AcOH", "note": "1s of O in AcOH, bonded to C, and to Ru of the surface", "r²SCAN": 532.13, "RPBE": 532.03, "PBEsol": 532.14}, {"member": "EtCOOH", "note": "1s of O in EtCOOH, bonded to C, and to Ru of the surface; its sort is unchecked against measurements", "r²SCAN": 532.14, "RPBE": 532.03, "PBEsol": 532.15}, {"member": "tBuCOOH", "note": "1s of O in tBuCOOH, bonded to C, and to Ru of the surface; its sort is unchecked against measurements", "r²SCAN": 532.06, "RPBE": 531.97, "PBEsol": 532.08}, {"member": "CF3COOH", "note": "1s of O in CF3COOH, bonded to C, and to Ru of the surface; its sort is unchecked against measurements", "r²SCAN": 532.34, "RPBE": 532.2, "PBEsol": 532.33}], "agreement": {"margin": 0.1, "all methods": {"on_each_member's_sign": {"agree": 5, "disagree": 0}, "on_each_pair's_order": {"agree": 4, "disagree": 0, "too_close_to_tell": 6}}, "RPBE against r²SCAN": {"on_each_member's_sign": {"agree": 5, "disagree": 0}, "on_each_pair's_order": {"agree": 4, "disagree": 0, "too_close_to_tell": 6}, "mean_difference": -0.11, "mean_absolute_difference_as_percent_of_the_mean_size": 0.0, "mean_absolute_difference_in_changes_between_members_as_percent_of_their_mean_size": 16.7}, "PBEsol against r²SCAN": {"on_each_member's_sign": {"agree": 5, "disagree": 0}, "on_each_pair's_order": {"agree": 4, "disagree": 0, "too_close_to_tell": 6}, "mean_difference": 0.006, "mean_absolute_difference_as_percent_of_the_mean_size": 0.0, "mean_absolute_difference_in_changes_between_members_as_percent_of_their_mean_size": 10.6}}}, {"quantity": "shift of the named atom's line from the free molecule's, in eV", "methods_and_checks": ["Plane-wave PAW DFT in VASP 6.6.1, as the difference of total energies with and without a core hole, corrected on a surface for the hole's periodic images. Each functional takes the same structure, which r²SCAN+rVV10 in our DFT code relaxed, mostly from a learned potential's proposal. Each element's binding energies are tied to one measured line, so the functionals' agreement on their size shows little, and it's their changes between members that test them. The runs have a frozen core, and on our test molecules r²SCAN's 2p shifts of Al, Si, P and S were on average 6 to 7% larger than all-electron PySCF's, by up to 0.6 eV, and some metals' were off by as large a share or more. A small shift whose initial- and final-state parts nearly cancel can be off by a larger one. A member with unlike atoms of an element gives the sort that its note names. Unless the quantity names an element, that atom can be of another element from one member to the next, as the one that binds comes first. Outside metals each face has its own zero, its vacuum level, so a change of binding energy between faces includes that of their potentials, and spectra wouldn't show it as it stands. Members can differ in their site and coverage, and their own records have the known errors."], "members": [{"member": "HCOOH", "note": "1s of O in HCOOH, bonded to C, and to Ru of the surface; counted from free HCOOH's O bonded to C", "r²SCAN": -1.44, "RPBE": -1.65, "PBEsol": -1.43}, {"member": "AcOH", "note": "1s of O in AcOH, bonded to C, and to Ru of the surface; counted from free AcOH's O bonded to C", "r²SCAN": -0.85, "RPBE": -1.05, "PBEsol": -0.82}, {"member": "EtCOOH", "note": "1s of O in EtCOOH, bonded to C, and to Ru of the surface; counted from free EtCOOH's O bonded to C; its sort is unchecked against measurements", "r²SCAN": -0.71, "RPBE": -0.9, "PBEsol": -0.67}, {"member": "tBuCOOH", "note": "1s of O in tBuCOOH, bonded to C, and to Ru of the surface; counted from free tBuCOOH's O bonded to C; its sort is unchecked against measurements", "r²SCAN": -0.57, "RPBE": -0.74, "PBEsol": -0.53}, {"member": "CF3COOH", "note": "1s of O in CF3COOH, bonded to C, and to Ru of the surface; counted from free CF3COOH's O bonded to C; its sort is unchecked against measurements", "r²SCAN": -1.91, "RPBE": -2.06, "PBEsol": -1.85}], "agreement": {"margin": 0.1, "all methods": {"on_each_member's_sign": {"agree": 5, "disagree": 0}, "on_each_pair's_order": {"agree": 10, "disagree": 0}}, "RPBE against r²SCAN": {"on_each_member's_sign": {"agree": 5, "disagree": 0}, "on_each_pair's_order": {"agree": 10, "disagree": 0}, "mean_difference": -0.184, "mean_absolute_difference_as_percent_of_the_mean_size": 16.8, "mean_absolute_difference_in_changes_between_members_as_percent_of_their_mean_size": 4.4}, "PBEsol against r²SCAN": {"on_each_member's_sign": {"agree": 5, "disagree": 0}, "on_each_pair's_order": {"agree": 10, "disagree": 0}, "mean_difference": 0.036, "mean_absolute_difference_as_percent_of_the_mean_size": 3.3, "mean_absolute_difference_in_changes_between_members_as_percent_of_their_mean_size": 3.2}}}, {"quantity": "C 1s binding energy from the Fermi level, in eV", "methods_and_checks": ["Plane-wave PAW DFT in VASP 6.6.1, as the difference of total energies with and without a core hole, corrected on a surface for the hole's periodic images. Each functional takes the same structure, which r²SCAN+rVV10 in our DFT code relaxed, mostly from a learned potential's proposal. Each element's binding energies are tied to one measured line, so the functionals' agreement on their size shows little, and it's their changes between members that test them. The runs have a frozen core, and on our test molecules r²SCAN's 2p shifts of Al, Si, P and S were on average 6 to 7% larger than all-electron PySCF's, by up to 0.6 eV, and some metals' were off by as large a share or more. A small shift whose initial- and final-state parts nearly cancel can be off by a larger one. A member with unlike atoms of an element gives the sort that its note names. Unless the quantity names an element, that atom can be of another element from one member to the next, as the one that binds comes first. Outside metals each face has its own zero, its vacuum level, so a change of binding energy between faces includes that of their potentials, and spectra wouldn't show it as it stands. Members can differ in their site and coverage, and their own records have the known errors."], "members": [{"member": "HCOOH", "note": "1s of C in HCOOH, bonded to H and 2 O", "r²SCAN": 287.5, "RPBE": 287.28, "PBEsol": 287.34}, {"member": "AcOH", "note": "1s of C in AcOH, bonded to 2 O and C", "r²SCAN": 287.69, "RPBE": 287.45, "PBEsol": 287.58}, {"member": "EtCOOH", "note": "1s of C in EtCOOH, bonded to 2 O and C; its sort is unchecked against measurements", "r²SCAN": 287.59, "RPBE": 287.36, "PBEsol": 287.48}, {"member": "tBuCOOH", "note": "1s of C in tBuCOOH, bonded to 2 O and C; its sort is unchecked against measurements", "r²SCAN": 287.45, "RPBE": 287.24, "PBEsol": 287.35}, {"member": "CF3COOH", "note": "1s of C in CF3COOH, bonded to 2 O and C; its sort is unchecked against measurements", "r²SCAN": 287.68, "RPBE": 287.44, "PBEsol": 287.56}], "agreement": {"margin": 0.1, "all methods": {"on_each_member's_sign": {"agree": 5, "disagree": 0}, "on_each_pair's_order": {"agree": 5, "disagree": 0, "too_close_to_tell": 5}}, "RPBE against r²SCAN": {"on_each_member's_sign": {"agree": 5, "disagree": 0}, "on_each_pair's_order": {"agree": 5, "disagree": 0, "too_close_to_tell": 5}, "mean_difference": -0.228, "mean_absolute_difference_as_percent_of_the_mean_size": 0.1, "mean_absolute_difference_in_changes_between_members_as_percent_of_their_mean_size": 12.1}, "PBEsol against r²SCAN": {"on_each_member's_sign": {"agree": 5, "disagree": 0}, "on_each_pair's_order": {"agree": 5, "disagree": 0, "too_close_to_tell": 5}, "mean_difference": -0.12, "mean_absolute_difference_as_percent_of_the_mean_size": 0.0, "mean_absolute_difference_in_changes_between_members_as_percent_of_their_mean_size": 19.7}}}, {"quantity": "shift from the substrate's own line, of a surface atom that the species has changed, in eV", "methods_and_checks": ["Plane-wave PAW DFT in VASP 6.6.1, as the difference of total energies with and without a core hole, corrected on a surface for the hole's periodic images. Each functional takes the same structure, which r²SCAN+rVV10 in our DFT code relaxed, mostly from a learned potential's proposal. Each element's binding energies are tied to one measured line, so the functionals' agreement on their size shows little, and it's their changes between members that test them. The runs have a frozen core, and on our test molecules r²SCAN's 2p shifts of Al, Si, P and S were on average 6 to 7% larger than all-electron PySCF's, by up to 0.6 eV, and some metals' were off by as large a share or more. A small shift whose initial- and final-state parts nearly cancel can be off by a larger one. A member with unlike atoms of an element gives the sort that its note names. Unless the quantity names an element, that atom can be of another element from one member to the next, as the one that binds comes first. Outside metals each face has its own zero, its vacuum level, so a change of binding energy between faces includes that of their potentials, and spectra wouldn't show it as it stands. Members can differ in their site and coverage, and their own records have the known errors."], "members": [{"member": "HCOOH", "note": "3d5/2 of surface Ru bonded to 9 Ru, and to O of the species", "r²SCAN": -0.26, "RPBE": -0.25, "PBEsol": -0.21}, {"member": "AcOH", "note": "3d5/2 of surface Ru bonded to 9 Ru, and to O of the species", "r²SCAN": -0.25, "RPBE": -0.23, "PBEsol": -0.2}, {"member": "EtCOOH", "note": "3d5/2 of surface Ru bonded to 9 Ru, and to O of the species; its sort is unchecked against measurements", "r²SCAN": -0.24, "RPBE": -0.22, "PBEsol": -0.19}, {"member": "tBuCOOH", "note": "3d5/2 of surface Ru bonded to 9 Ru, and to O of the species; its sort is unchecked against measurements", "r²SCAN": -0.24, "RPBE": -0.22, "PBEsol": -0.19}, {"member": "CF3COOH", "note": "3d5/2 of surface Ru bonded to 9 Ru, and to O of the species; its sort is unchecked against measurements", "r²SCAN": -0.27, "RPBE": -0.25, "PBEsol": -0.21}], "agreement": {"margin": 0.1, "all methods": {"on_each_member's_sign": {"agree": 5, "disagree": 0}, "on_each_pair's_order": {"agree": 0, "disagree": 0, "too_close_to_tell": 10}}, "RPBE against r²SCAN": {"on_each_member's_sign": {"agree": 5, "disagree": 0}, "on_each_pair's_order": {"agree": 0, "disagree": 0, "too_close_to_tell": 10}, "mean_difference": 0.018, "mean_absolute_difference_as_percent_of_the_mean_size": 7.1, "mean_absolute_difference_in_changes_between_members_as_percent_of_their_mean_size": null}, "PBEsol against r²SCAN": {"on_each_member's_sign": {"agree": 5, "disagree": 0}, "on_each_pair's_order": {"agree": 0, "disagree": 0, "too_close_to_tell": 10}, "mean_difference": 0.052, "mean_absolute_difference_as_percent_of_the_mean_size": 20.6, "mean_absolute_difference_in_changes_between_members_as_percent_of_their_mean_size": null}}}]}